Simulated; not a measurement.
{"formula": "YMgCu2Ge2", "space_group": "P-3m1", "property": "plasma frequency and Fermi velocity", "method": {"name": "r²SCAN", "program": "The DFT code and BoltzTraP2 26.3.1", "known_error": "In our tests on 28 metals, its plasma frequencies missed the measured ones by 13% in the median and were mostly too high, most of all in the magnets Fe and FeSn, at 1.7 and 2.6 times the measured."}, "notes": ["BoltzTraP2 interpolated the bands from 244 irreducible k-points. The sums over the Fermi surface are at 300 K, without spin–orbit coupling. The plasma frequency is Drude's, unscreened. All electrons are taken to have one mean free path λ, which isn't calculated. Correlations that make electrons heavier are left out."], "values": {"plasma_frequency_eV": 5.04, "rms_fermi_velocity_1e5_m_per_s": 7.1, "resistivity_times_mean_free_path_1e-16_ohm_m2": 14.8, "lowest_plasma_frequency_eV": 4.69, "highest_plasma_frequency_eV": 5.67, "resistivity_times_mean_free_path_along_best_axis_1e-16_ohm_m2": 11.8, "resistivity_times_mean_free_path_along_worst_axis_1e-16_ohm_m2": 16.9}, "structure": {"cell": {"a": 4.169, "c": 6.83}, "sites": [["Y", "1a", 0, 0, 0], ["Mg", "1b", 0, 0, 0.5], ["Cu", "2d", "1/3", "2/3", 0.3104], ["Ge", "2d", "1/3", "2/3", 0.7394]], "relaxed_in": "r²SCAN", "starting_structure": "a calculated one from the Alexandria database"}, "ground_state": {"method": "r²SCAN", "program": "dft", "energy_above_hull_meV_per_atom": 21, "magnetic_order": "none"}, "notes_on_the_results": {"notes": ["The plasma frequency is 4.69 eV in the ab plane and 5.67 along c, with a root mean square of 5.04. On their own k-mesh, these sums have 0.33 states per eV and atom at the Fermi level.", "The resistivity times λ is 16.9 × 10⁻¹⁶ Ω m² in the ab plane and 11.8 along c, with a harmonic mean of 14.8."]}, "run_times": {"this_property": ["r²SCAN single point with band energies, 3 runs (6 atoms, 450 k-points): from 13 s (bands at 94 k-points) to 22 s (bands at 320 k-points) on 4 vCPUs (AMD EPYC), summing to 54 s.", "BoltzTraP2, band interpolation and Boltzmann transport, 2 runs (6 atoms, 5 bands): 15 s (94 irreducible k-points) and 17 s (244 irreducible k-points) on 4 vCPUs (AMD EPYC).", "Together these used 5.7 vCPU-minutes."]}}